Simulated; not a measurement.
{"conductor": "Ru (hcp)", "space_group": "P6_3/mmc (194)", "shape": "a free-standing (11-20) film", "atoms_in_the_bare_cut's_repeat": "Ru14", "nominal_thickness_nm_at_r²SCAN's_lattice": 0.95, "series": ["The (11-20) films of Ru (hcp)"], "about": "The ballistic conductance counts the channels that are open along the current, with the atoms at rest. It's the most that this perfect periodic structure could pass, with ideal contacts, and isn't a resistivity: a real line conducts far less once it's longer than a mean free path, and roughness can scatter its surface's states most.", "method": "Plane-wave PAW DFT in VASP, in r²SCAN, PBEsol and RPBE, at 450 eV, with the datasets Ru_pv, about 15 Å of vacuum and no dipole correction. The structure is r²SCAN's, and in PBEsol and RPBE it's scaled evenly to that method's own bulk volume, without being relaxed again. The self-consistent run, which gives the work function, has a Gaussian smearing of 0.06 eV, and k-points that span 60 Å or more. In its fixed potential we took the bands and their slopes at 110 k-points in r²SCAN. Our own script then continued each level linearly across its cell of that mesh, found the chemical potential at 300 K, and averaged the number of open channels over the electrons' energies. The bulk's values are calculated likewise, along the same direction. The nominal thickness is that of a layer that holds the conductor's atoms at the bulk's mean volume for an atom. The excess energy is at 0 K, over as much of the bulk crystal as its atoms make. 1 fΩ m² is 10⁻¹⁵ Ω m², and one quantum is 77.5 µS.", "structure_found_by": "It's a flat cut through the crystal. It keeps r²SCAN's bulk lattice along its plane, in the shortest repeat. PBEsol relaxed all its atoms, both as cut and from a shaken start with no symmetry. The shaken one ended no lower, to within 6 meV, so r²SCAN then relaxed the other. Longer repeats and other packings weren't searched, so it needn't be the lowest form, and a real film might reconstruct or break up. r²SCAN's relaxation has 0.1 eV of smearing, and k-points that span 40 Å or more. With those it also tried a start with parallel moments and one with mixed signs. The cell is 0.235 eV lower with moments, so it was relaxed again with them, and the other methods start from those. Each method's final run also started from larger moments, whose state is taken, with no further relaxation, if it's over 3 meV lower. Another magnetic order may be lower still.", "tests": "Our sums gave free electrons' exact conductance within 1% in one, two and three dimensions, but they can miscount at a node or a small gap, usually upwards, unless the mesh there is very fine. Several metals' bulk conductances are within about 1% of those that a second code, our DFT code, gave by another method, and CoSi's and CuAl2's within 3%. A finer mesh moved most tested bulks' by at most about 1%. In seven films, of Cu, Ru, Mo, NiAl, MoP, CoSi and NbAs, a cutoff of 600 eV, 5 Å more vacuum, denser k-points or a finer mesh for the bands moved r²SCAN's conductance by at most 1.1%, its excess energy by 0.4% and its work function by 0.03 eV (0.7%). ", "lab_check": "The conductance hasn't been checked against measurements. The work functions missed our check, on 24 clean faces of ten elements, in films of 1.5 nm or more, against Derry, Kern and Worth's recommended values (as arXiv:1902.07811 quotes them). On average r²SCAN's were 0.28 eV (5.9%) off, PBEsol's 0.20 eV (4.2%) and RPBE's 0.41 eV (8.7%), mostly too low, where our mark was 5%. Their changes between faces were 38 to 43% off, against a mark of 35%, though about 89% had the right sign.", "doubts": ["Some of these results are doubtful; see the notes after them."], "results": {"r²SCAN": {"ballistic_conductance_along": {"[0001]": {"in_quanta_of_2e2_over_h_per_nm_of_width": 13.9, "per_area_of_the_cross_section_per_fOhm_m2": 1.13, "the_bulk's_per_fOhm_m2": 1.68, "over_the_bulk's": 0.675, "quanta_with_the_chemical_potential_shifted_by_eV": {"-0.2": 12.5, "-0.1": 13.4, "+0.1": 13.6, "+0.2": 13.7}, "percent_in_the_up_spin": 50, "conductivity_over_the_bulk's_if_all_states_had_one_lifetime": 0.361}, "[1-100]": {"in_quanta_of_2e2_over_h_per_nm_of_width": 9.9, "per_area_of_the_cross_section_per_fOhm_m2": 0.809, "the_bulk's_per_fOhm_m2": 1.41, "over_the_bulk's": 0.576, "quanta_with_the_chemical_potential_shifted_by_eV": {"-0.2": 8.05, "-0.1": 8.94, "+0.1": 10.8, "+0.2": 11.3}, "percent_in_the_up_spin": 56, "conductivity_over_the_bulk's_if_all_states_had_one_lifetime": 0.235}}, "density_of_states_at_the_chemical_potential_per_eV_and_atom_of_the_conductor": 1.13, "the_bulk's_density_of_states": 0.771, "work_function_eV": 4.4, "excess_energy_eV_per_atom": 0.638, "excess_energy_per_nominal_surface_J_m2": 3.58, "moments_in_the_atoms'_spheres_muB": {"least": -0.02, "most": 1.05, "sum": 4.36}}, "PBEsol": {"lengths_scaled_by": 0.9942, "ballistic_conductance_along": {"[0001]": {"in_quanta_of_2e2_over_h_per_nm_of_width": 15.5, "per_area_of_the_cross_section_per_fOhm_m2": 1.27, "the_bulk's_per_fOhm_m2": 1.69, "over_the_bulk's": 0.752, "quanta_with_the_chemical_potential_shifted_by_eV": {"-0.2": 16.6, "-0.1": 16.1, "+0.1": 13.8, "+0.2": 14.5}, "percent_in_the_up_spin": 50, "conductivity_over_the_bulk's_if_all_states_had_one_lifetime": 0.364}, "[1-100]": {"in_quanta_of_2e2_over_h_per_nm_of_width": 10.1, "per_area_of_the_cross_section_per_fOhm_m2": 0.827, "the_bulk's_per_fOhm_m2": 1.42, "over_the_bulk's": 0.584, "quanta_with_the_chemical_potential_shifted_by_eV": {"-0.2": 9.32, "-0.1": 10.5, "+0.1": 9.36, "+0.2": 9.36}, "percent_in_the_up_spin": 49, "conductivity_over_the_bulk's_if_all_states_had_one_lifetime": 0.212}}, "density_of_states_at_the_chemical_potential_per_eV_and_atom_of_the_conductor": 1.42, "the_bulk's_density_of_states": 0.777, "work_function_eV": 4.54, "excess_energy_eV_per_atom": 0.689, "excess_energy_per_nominal_surface_J_m2": 3.91, "moments_in_the_atoms'_spheres_muB": {"least": 0.01, "most": 0.2, "sum": 0.9}}, "RPBE": {"lengths_scaled_by": 1.0099, "ballistic_conductance_along": {"[0001]": {"in_quanta_of_2e2_over_h_per_nm_of_width": 13.8, "per_area_of_the_cross_section_per_fOhm_m2": 1.12, "the_bulk's_per_fOhm_m2": 1.65, "over_the_bulk's": 0.677, "quanta_with_the_chemical_potential_shifted_by_eV": {"-0.2": 15.8, "-0.1": 15.3, "+0.1": 13.6, "+0.2": 14.9}, "percent_in_the_up_spin": 52, "conductivity_over_the_bulk's_if_all_states_had_one_lifetime": 0.359}, "[1-100]": {"in_quanta_of_2e2_over_h_per_nm_of_width": 9.55, "per_area_of_the_cross_section_per_fOhm_m2": 0.773, "the_bulk's_per_fOhm_m2": 1.38, "over_the_bulk's": 0.559, "quanta_with_the_chemical_potential_shifted_by_eV": {"-0.2": 9.49, "-0.1": 9.87, "+0.1": 10.1, "+0.2": 10.1}, "percent_in_the_up_spin": 49, "conductivity_over_the_bulk's_if_all_states_had_one_lifetime": 0.219}}, "density_of_states_at_the_chemical_potential_per_eV_and_atom_of_the_conductor": 1.24, "the_bulk's_density_of_states": 0.845, "work_function_eV": 4.25, "excess_energy_eV_per_atom": 0.572, "excess_energy_per_nominal_surface_J_m2": 3.14, "moments_in_the_atoms'_spheres_muB": {"least": 0.01, "most": 0.51, "sum": 2.18}}, "PBEsol+SOC": {"no_result": "It's magnetic in PBEsol, and we added spin–orbit coupling only where there are no moments."}}, "agreement_on_the_conductance_per_area": {"[0001]": {"range_across_methods_as_percent_of_their_mean": 13, "it_is": "below the bulk's in every method"}, "[1-100]": {"range_across_methods_as_percent_of_their_mean": 7, "it_is": "below the bulk's in every method"}}, "inside_the_film": {"about": "In r²SCAN. The shares of the conductance along [0001] weigh each state by its projections on the atoms' spheres, which favour d orbitals.", "layers": 7, "spacings_of_the_top_layers_in_the_bulk_and_here_A": [[1.354, 1.26], [1.354, 1.34], [1.354, 1.369]], "percent_of_the_conductance_by_layer_from_the_top": [["Ru2", 17.3], ["Ru2", 14.0], ["Ru2", 12.8], ["Ru2", 11.8], ["Ru2", 12.8], ["Ru2", 14.0], ["Ru2", 17.3]]}, "structure_in_r²SCAN": {"repeat_A": [[4.2646, 0.0, 0.0], [0.0, 4.6915, 0.0]], "currents'_directions": {"[0001]": [1.0, 0.0, 0.0], "[1-100]": [0.0, 1.0, 0.0]}, "atoms_A": [["Ru", 3.198, 0.766, 7.582], ["Ru", 1.066, -0.766, 7.582], ["Ru", 3.198, 3.096, 8.841], ["Ru", 1.066, 1.595, 8.841], ["Ru", 3.198, 0.78, 10.181], ["Ru", 1.066, -0.78, 10.181], ["Ru", 3.198, 3.118, 11.55], ["Ru", 1.066, 1.573, 11.55], ["Ru", 3.198, 0.78, 12.919], ["Ru", 1.066, -0.78, 12.919], ["Ru", 3.198, 3.096, 14.259], ["Ru", 1.066, 1.595, 14.259], ["Ru", 3.198, 0.766, 15.518], ["Ru", 1.066, -0.766, 15.518]], "their_moments_muB": [1.06, 1.06, 0.04, 0.04, 0.01, 0.01, -0.02, -0.02, 0.01, 0.01, 0.04, 0.04, 1.06, 1.06]}, "notes_on_the_results": {"doubts": ["It has moments in r²SCAN, unlike the bulk in these runs. r²SCAN tends to overestimate a metal's moments, so they may be too large or spurious.", "The methods differ by over half on the largest moment, which is part of their spread."]}, "run_times": ["r²SCAN relaxation of a bulk crystal, in VASP, 2 runs (2 atoms): 24 to 67 s each on 16 vCPUs (AMD EPYC).", "r²SCAN bands of a bulk crystal, in VASP (2 atoms): 178 s on 16 vCPUs (AMD EPYC).", "PBEsol relaxation of a bulk crystal, in VASP, 2 runs (2 atoms): 9 to 29 s each on 16 vCPUs (AMD EPYC).", "PBEsol bands of a bulk crystal, in VASP (2 atoms): 74 s on 16 vCPUs (AMD EPYC).", "RPBE relaxation of a bulk crystal, in VASP, 2 runs (2 atoms): 18 to 44 s each on 16 vCPUs (AMD EPYC, Intel Xeon).", "RPBE bands of a bulk crystal, in VASP (2 atoms): 67 s on 16 vCPUs (AMD EPYC).", "PBEsol bands with spin–orbit coupling of a bulk crystal, in VASP (2 atoms): 340 s on 16 vCPUs (AMD EPYC).", "PBEsol relaxation of a film, in VASP, 2 runs (14 atoms): 539 to 782 s each on 16 vCPUs (AMD EPYC).", "r²SCAN relaxation of a film, in VASP, 2 runs (14 atoms): 652 to 2,579 s each on 16 vCPUs (AMD EPYC).", "r²SCAN single point of a film, in VASP, 3 runs (14 atoms): 1,321 to 2,870 s each on 16 vCPUs (AMD EPYC).", "r²SCAN bands of a film, in VASP (14 atoms): 5,031 s on 16 vCPUs (AMD EPYC).", "r²SCAN single point of a bulk crystal, in VASP (2 atoms): 169 s on 16 vCPUs (AMD EPYC).", "PBEsol bands of a film, in VASP (14 atoms): 2,298 s on 16 vCPUs (AMD EPYC).", "PBEsol single point of a film, in VASP (14 atoms): 1,002 s on 16 vCPUs (Intel Xeon).", "PBEsol single point of a bulk crystal, in VASP (2 atoms): 39 s on 16 vCPUs (Intel Xeon).", "RPBE bands of a film, in VASP (14 atoms): 2,690 s on 16 vCPUs (AMD EPYC).", "RPBE single point of a film, in VASP (14 atoms): 1,000 s on 16 vCPUs (Intel Xeon).", "RPBE single point of a bulk crystal, in VASP (2 atoms): 88 s on 16 vCPUs (AMD EPYC)."]}